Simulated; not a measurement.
{"formula": "Zn2Ta2O7", "space_group": "C2/m", "property": "elastic stiffness", "method": {"name": "r²SCAN, from the stresses under small strains with the atoms relaxed, at 0 K", "program": "dft", "known_error": "In our tests of r²SCAN on semiconductors and insulators without moments, the bulk modulus was typically 6% from the measured one (167 crystals), and the shear modulus 4%, mostly too high (57)."}, "notes": ["The values leave out spin–orbit coupling.", "The remaining notes are on the crystal's structure and ground state.", "In a wide-gap oxide of Ti, V, Nb, Ta, Mo or W, the gap in r²SCAN is typically 0 to 15% below the measured edge of absorption, by our tests."], "caution": "Some of these results are doubtful; see the notes after them.", "structure": {"cell": {"a": 6.729, "b": 8.5, "c": 5.33, "beta": 104.14}, "sites": [["Zn", "4g", 0, 0.3145, 0], ["Ta", "4i", 0.2495, 0, 0.3977], ["O", "2c", 0, 0, 0.5], ["O", "4i", 0.4523, 0, 0.7273], ["O", "8j", 0.2127, 0.1817, 0.2075]], "relaxed_in": "r²SCAN", "starting_structure": "a calculated one from the Alexandria database"}, "values": {"bulk_modulus_GPa": null, "shear_modulus_GPa": null, "young_modulus_GPa": null, "poisson_ratio": null, "elastically_stable": null, "elastic_constants_GPa": null, "density_g_per_cm3": 6.79}, "ground_state": {"method": "r²SCAN", "program": "dft", "energy_above_hull_meV_per_atom": 101, "magnetic_order": "none"}, "notes_on_the_results": {"notes": ["A strain of about 1% moves atoms by up to 0.80 Å, and that cell ends about 50 meV per atom below the relaxed crystal. So the crystal is unstable, or only a small barrier keeps it from a lower structure, and there are no reliable elastic constants. Atoms of the site O3, counting that element's sites in the structure's order, move furthest, one of them roughly along [011], under the strain ε₂ = −1%, ε₄ = +1.5% (x along a and y in the plane of a and b).", "A linear fit to the stresses all the same gives, in GPa, C₁₁ = 227, C₁₂ = 80.8, C₁₃ = 107, C₂₂ = 81.8, C₂₃ = 59.5, C₃₃ = 203, C₄₄ = 295, C₅₅ = 49.9, C₆₆ = −231, C₁₅ = 3.7, C₂₅ = 8.4, C₃₅ = 6.3, C₄₆ = −17.0 (atoms relaxed under strains of about 1%, x along a and y in the plane of a and b). By those the crystal would be mechanically unstable. These numbers may be far off, and don't count as results.", "That fit includes the lower structure's stress, so its numbers aren't this crystal's.", "The remaining notes are on the crystal's structure and ground state.", "Another structure of this formula, one built by analogy with a form of Zn₂V₂O₇, in space group C2/c, lies 24 meV per atom below the crystal."]}, "run_times": {"this_property": ["r²SCAN relaxation in a fixed cell for the elastic constants, 8 runs (11 atoms, 144 k-points): from 9 s (5 steps) to 28 s (11 steps) on 16 vCPUs (AMD EPYC), summing to 2.3 min."]}}